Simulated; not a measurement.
{"formula": "Sn7GeO16", "space_group": "Immm", "property": "point defect", "of": {"defect": "O vacancy", "site": ["O", "8l", 0, 0.1872, 0.3849]}, "method": {"name": "DD-RSH-CAM supercell at one k-point, with the atoms held where r²SCAN left them after a search in PBEsol, and corrected for its size", "program": "VASP 6.6.1, with our DFT code for the band gap and the permittivities, and pydefect 0.10.1 for the correction", "known_error": "Seven anion vacancies' levels were 0.2 eV from measured ones on average."}, "notes": ["In our tests on nine oxides of Zn, Cd or main-group metals, DD-RSH-CAM's gap was always wider than the measured one, by 0.7 eV on average. So this gap may be too wide, and levels may lie nearer one edge or both than is given.", "The remaining notes are on the crystal's structure and ground state.", "The gap of an oxide of Zn, Cd, In or tetravalent Sn in r²SCAN is often half the real one."], "caution": "Some of these results are doubtful; see the notes after them.", "structure": {"cell": {"a": 6.671, "b": 6.682, "c": 12.634}, "sites": [["Sn", "2a", 0, 0, 0], ["Sn", "4i", 0, 0, 0.2544], ["Sn", "4j", 0.5, 0, 0.1233], ["Sn", "4j", 0.5, 0, 0.3765], ["Ge", "2c", 0.5, 0.5, 0], ["O", "4e", 0.3035, 0, 0], ["O", "4f", 0.2051, 0.5, 0], ["O", "8l", 0, 0.1872, 0.3849], ["O", "8l", 0, 0.1944, 0.1268], ["O", "8m", 0.3064, 0, 0.2491]], "relaxed_in": "r²SCAN", "starting_structure": "an ordered model of a disordered alloy, made by putting other elements into a structure from the Materials Project or the Crystallography Open Database and relaxing it with the learned potential PET-OMat"}, "values": {"host_band_gap_eV": 4.15, "stable_charges": null, "transition_levels": [{"charges": "+2/0", "above_valence_band_eV": null, "below_conduction_band_eV": null}]}, "ground_state": {"method": "r²SCAN", "program": "our DFT code", "energy_above_hull_meV_per_atom": 20, "magnetic_order": "none"}, "notes_on_the_results": {"notes": ["Charges from +2 to 0 were calculated, in a supercell of 120 atoms whose images lie 12.3 Å apart. There, at one mean-value k-point, away from Γ, VASP relaxed nine defect structures with PBEsol, and then, with r²SCAN, the best at each charge that the defect held. A relaxation stops, often at its first step in the second functional, once it is predicted to gain under 4 meV more in the first or 8 meV in the second, and that gain is counted. One that runs out of steps may have up to 50 meV left. The size correction (after Kumagai and Oba) uses a static permittivity of 9.9 to 13.1 by axis. Of three sites it is on the one that is lowest at a charge of +2, by 0.42 and 0.50 eV in PBEsol. Its other charges were started only there, and on another site its levels may differ. Of the five sites that O has, only three were calculated.", "VASP then ran DD-RSH-CAM on two of the defect's structures and on the perfect cell, with the atoms held. Those are the states that were stable in r²SCAN or might become so, and the hybrid hasn't tested any other charge. The valence-band top is the perfect cell's highest level, moved by r²SCAN's step from its k-point to the true top, and the gap of 4.1 eV is DD-RSH-CAM's by our DFT code. These values leave out spin–orbit coupling, which hardly changes the ground state's gap. DD-RSH-CAM's share of exact exchange falls from 100% at short range to 24% at long range, which is the inverse of the crystal's electronic permittivity, and is half way between at 0.3 Å.", "As the Fermi level rises through the gap, the defect's charge seems to go from +2 to 0. (+2/0) isn't settled: at a charge of +1, the search for a trapped electron found only one that has at most a quarter of its orbital on any one atom, and whose depth this method can't give. Such a carrier can still be a small polaron that one atom shares with its neighbours. By r²SCAN or r²SCAN+rVV10, with the self-interaction taken out, most that we examined had over two thirds of their orbital on seven atoms. Whatever that state's energy, the charges +2 and 0 cross 3.65 eV above the valence-band top and 0.50 eV below the conduction-band bottom. The charge of 0 may not be stable at all, since the state at a charge of +1 may lie lower. No negative state was found to be stable in the gap.", "Counting from the valence-band top, the study from r²SCAN's energies, in HSE06's gap of 2.8 eV, has (+2/0) unsettled at 2.46 eV. Not all of that study's levels are settled.", "At a charge of +2, its nearest Ge (at first 1.92 Å away) moves about 0.3 Å outwards, and its 2 nearest Sn (at first 2.08 Å away) move about 0.25 Å outwards. At a charge of 0, its nearest Ge (at first 1.92 Å away) moves about 0.15 Å outwards, and its 2 nearest Sn (at first 2.08 Å away) move about 0.1 Å inwards.", "At a charge of 0, DD-RSH-CAM leaves a force of 0.9 eV/Å, net of any in the perfect cell, on an atom, so that state might gain up to some tenths of an eV by relaxing.", "No run was made at a negative charge, since the search stops where PBEsol shows no level of the defect's own for more electrons, so such a state isn't ruled out.", "The study in r²SCAN has these doubts, which the hybrid hasn't tested. A separate search, for the crystal's neutral vacancies, which our DFT code relaxed from a learned potential's guesses, found this defect lower, with a formation energy at the valence-band top of 1.31 eV at a charge of 0, though perhaps on another site. So a stable charge or a level may be missing or wrong here."]}, "run_times": {"this_property": ["Our DFT code, r²SCAN DFPT permittivity and Born charges with their ground state (24 atoms, 72 k-points, further k-points of its own for the field's response): 55 s on 16 vCPUs (AMD EPYC).", "Our DFT code, RPA@r²SCAN dielectric matrix at one q-point with its ground state (24 atoms, 4 k-points, 1,175 empty bands, 150 eV screening cutoff): 49 s on 16 vCPUs (AMD EPYC).", "Our DFT code, DD-RSH-CAM single point (24 atoms, 32 k-points): 72 s on 16 vCPUs (AMD EPYC).", "Our DFT code, r²SCAN single point (24 atoms, 32 k-points): 11 s on 4 vCPUs (AMD EPYC).", "Our DFT code, HSE06 single point (24 atoms, 32 k-points): 51 s on 16 vCPUs (AMD EPYC).", "Our DFT code, r²SCAN single point with band energies (24 atoms, 75 k-points, bands at 4 k-points): 14 s on 4 vCPUs (AMD EPYC).", "Our DFT code, r²SCAN DFPT Γ-point phonons, permittivity and Born charges with their ground state (24 atoms, 72 k-points, further k-points of its own for the field's response): 2.2 min on 16 vCPUs (AMD EPYC).", "pydefect, finite-size charge corrections, 13 runs: 2 to 4 s each on 4 vCPUs (AMD EPYC), summing to 32 s.", "Its runs, timed or not, include those on the perfect crystal, and the semilocal search for the defect's structures."]}}